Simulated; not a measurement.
{"formula": "WS2", "space_group": "R3m", "property": "refractive index and optical absorption", "method": {"name": "r²SCAN+rVV10 by independent particles, moved to HSE06's gap, without excitons, local fields, phonons or spin–orbit coupling", "program": "dft", "known_error": "In our tests on 54 crystals with direct gaps over 1.2 eV, it missed the refractive index measured below the gap by 3% on average, while Abbe numbers were about a quarter too high, and absorption near the edge was often only half the measured."}, "notes": ["Local fields would lower the index and the absorption most for light polarised perpendicular to its layers. In our tests on four layered semiconductors, that index less the one within the layers was 0.2 to 0.6 too high, so a large birefringence may be half the real one, and a small one many times too small or of the wrong sign. If p, d or f levels of W form a band edge, spin–orbit coupling mixes them, which can shrink the spread between polarisations.", "The onsets share the error of HSE06's gap. In our tests on 150 semiconductors to which it gave 1 to 4 eV, HSE06 missed the measured gap by 0.3 eV on average, and was up to about 1 eV too narrow in ionic ones.", "Coordinates of k are in the reciprocal axes of the conventional cell.", "The remaining notes are on the crystal's structure and ground state.", "The gap in r²SCAN+rVV10 is typically 20 to 30% too narrow, by our tests.", "With spin–orbit coupling a gap in r²SCAN+rVV10 is usually too narrow, so it needn't be nearer the real one than the gap without."], "caution": "Some of these results are doubtful; see the notes after them.", "values": {"refractive_index_at_long_wavelengths": 3.3, "electronic_permittivity": 10.9, "refractive_index_at_589_nm": 3.87, "refractive_index_at_589_nm_by_polarisation": {"across c": 4.24, "along c": 2.98}, "birefringence_at_long_wavelengths": 0.706, "birefringence_at_589_nm": 1.254, "abbe_number": null, "onset_of_direct_absorption_at_1_per_μm_eV": 2.32, "onset_above_band_gap_eV": 0.72, "onset_of_direct_absorption_at_10_per_μm_eV": 2.33, "direct_absorption_at_589_nm_per_μm": 0, "efficiency_of_an_ideal_solar_cell_0.5_μm_thick_by_direct_absorption_percent": 10.2}, "measured": ["Measured: electronic permittivity 19 (3R, in the basal plane, 298 K, derived from reflectance at 0.83 um).", "Measured: electronic permittivity 6.8 (3R, along c, 77 K, derived from reflectance at 0.83 um, liquid-nitrogen temperature).", "Measured on WS2 (layered, uniaxial, P63/mmc): refractive index 2.44 (at 1550 nm, along c, spectroscopic ellipsometry).", "Measured on WS2 (P63/mmc): refractive index 3.75 (at 1550 nm, in the basal plane, spectroscopic ellipsometry).", "Measured on WS2 (P63/mmc): size of the birefringence 1.31 (roughly, optically negative, for light of 1,550 nm, by spectroscopic ellipsometry, on exfoliated multilayer flakes)."], "structure": {"cell": {"a": 3.172, "c": 18.713}, "sites": [["W", "3a", 0, 0, 0], ["S", "3a", 0, 0, 0.2499], ["S", "3a", 0, 0, 0.4168]], "relaxed_in": "r²SCAN+rVV10", "starting_structure": "a measured one from the Crystallography Open Database"}, "ground_state": {"method": "r²SCAN+rVV10", "program": "dft", "energy_above_hull_meV_per_atom": 0, "magnetic_order": "none"}, "notes_on_the_results": {"notes": ["Every transition is moved up by 0.35 eV, which makes the least direct gap 2.32 eV, as in HSE06. The band gap in HSE06 is 1.60 eV, and without phonons nothing is absorbed between the two.", "The transition across r²SCAN+rVV10's least direct gap, at a point near k = (0.33, 0.33, 0), is allowed: its Kane energy 2|p|²/m is 4.1 eV, as a mean over polarisations (6.1 across c and 0.00 along c).", "Some polarisation reaches 1 per μm at 2.32 eV, and at 3.01 eV all of them do, a spread of 0.69 eV. By axis, it is first reached at 2.32 eV across c and 3.01 eV along c.", "Up to 9 eV, the mean ε₂, smoothed, has peaks of 16 at 3.3 eV and 13 at 6.3 eV.", "The mean index rises by 0.3208 from 656 to 486 nm, for an Abbe number of 9.0, which doesn't count, since the crystal absorbs at or near those wavelengths.", "Sunlight (AM1.5G) offers 25.4 mA/cm² above the band gap of 1.60 eV, of which a film 500 nm thick on a mirror, with no reflection at its front, absorbs 8.7. With only the radiative loss of a perfect absorber with that gap, a film's efficiency would be 10.2%. That counts only direct absorption. With so indirect a gap a real film also absorbs with a phonon's help, as silicon does, and could be far more efficient.", "Spin–orbit coupling, which is left out, narrows the least direct gap by 0.29 eV, and may move the onsets by as much. The absorption at 589 nm could then be much stronger."]}, "run_times": {"this_property": ["HSE06 single point with band energies (3 atoms, 432 k-points, bands at 2 k-points): 22 s on 16 vCPUs (Intel Xeon).", "r²SCAN+rVV10 single point with independent-particle optics, 2 runs (3 atoms, 432 k-points): 10 s (1 k-point for the optics, 11 empty bands) and 73 s (17 empty bands) on 4 vCPUs (AMD EPYC).", "Together these used 11 vCPU-minutes."]}}